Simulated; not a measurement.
{"formula": "Zr2VPtN", "space_group": "P4/mmm", "property": "Bader charges", "method": {"name": "r²SCAN, with Bader's analysis of the density", "program": "our DFT code", "known_error": "In our tests on over 100 crystals, our DFT code's and VASP's mean charges of an element differed by 0.01 e in the median, and by about 0.3 e at most, in perchlorates, where our DFT code's match a calculation with all the electrons."}, "notes": ["A Bader charge is not an oxidation state: in a salt it's usually smaller, and in an alloy it also counts how the atoms share the space.", "Our own script averages the atoms' charges, and gives any maximum of the density on a bond between two like atoms of a non-metal or metalloid to those atoms.", "Electrons between the atoms, as in an electride, count as an atom's unless the density has a maximum there.", "The values leave out spin–orbit coupling.", "The remaining notes are on the crystal's structure and ground state.", "r²SCAN can give a metal moments that are too large, or that the real one lacks, and can choose the wrong order."], "caution": "The crystal's structure or ground state is in some doubt; see the notes after the results.", "structure": {"cell": {"a": 4.445, "c": 3.95}, "sites": [["Zr", "2e", 0, 0.5, 0.5], ["V", "1a", 0, 0, 0], ["Pt", "1c", 0.5, 0.5, 0], ["N", "1b", 0, 0, 0.5]], "relaxed_in": "r²SCAN", "starting_structure": "a calculated one from the Alexandria database"}, "values": {"mean_charges_e": {"Zr": 1.73, "V": 0.97, "Pt": -2.46, "N": -1.98}, "mean_basin_volumes_Å3": {"Zr": 13.1, "V": 11.8, "Pt": 29.0, "N": 11.0}}, "ground_state": {"method": "r²SCAN", "program": "our DFT code", "energy_above_hull_meV_per_atom": 40, "magnetic_order": "antiferromagnetic"}, "notes_on_the_results": {"notes": ["The remaining notes are on the crystal's structure and ground state.", "The ground state's bands, in r²SCAN, touch or overlap only slightly, and that functional can close a real gap."]}, "run_times": {"this_property": ["Our DFT code, r²SCAN single point with Bader charges (10 atoms, 576 k-points, spin-polarised): 20 s on 16 vCPUs (Intel Xeon)."]}}